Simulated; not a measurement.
{"film": "amorphous InGaZnO₄", "defect": "an oxygen vacancy", "method": "Plane-wave PAW DFT in VASP 6.6.1, with the potentials In_d, Ga_d_GW, Zn, O and H, at 450 eV, in a periodic amorphous cell of about 72 metal atoms, made self-consistent at the one k-point (¼, ¼, ¼). Each run begins with a rough one in PBEsol, which in a charged cell gives a BRMIX warning, as it starts from neutral atoms. Every run is a single point at a structure that r²SCAN relaxed in our DFT code, in a cell that a learned potential had quenched. A defect's structure is a minimum from a search about one site. It needn't be the lowest there, nor its charge the stable one. The cell has one defect for about 100 O, and a uniform background cancels any charge. Its O are matched to the perfect film's by the least movement, which also names any vacant site, and a distance from the defect is from the nearest of that site and its H. r²SCAN and LAK are meta-GGAs, and HSE06 is a screened hybrid. A quadrupole coupling, as NMR sees it, is C_Q = eQV_zz/h, where V_zz is the largest principal value in size of the electric field gradient at the nucleus, with the atoms at rest and no spin. η is that tensor's asymmetry, from 0 to 1, and near 1 the sign of C_Q means little. Q is 2.85783 for ²H, −25.58 for ¹⁷O, 772 for ¹¹⁵In, 107 for ⁷¹Ga and 122 for ⁶⁷Zn, in mb (Pyykkö, Mol. Phys. 116, 1328, 2018), the last good to 8%. The cores are frozen, so their polarisation is left out. The atoms described are any H, any hydroxyl's O, the nearest metal to any H on metal and, where electrons are trapped, the nearby metal or pair of metals whose spheres gain most s electrons in r²SCAN. Beside an H, those must also match the metals that hold the electrons in our DFT code. If that leaves no O or no metal, the most changed one is added, which is that within 4 Å whose 1s level the defect moves most, up or down. In, Ga and Zn count as bonded to O within 2.65, 2.35 and 2.5 Å, and to H within 2.45, 2.2 and 2.25, and H to O within 1.3.", "film's_making": "The film is modelled by 8 cubic, periodic and stoichiometric cells of 168 atoms, with no surface and no hydrogen of their own. A learned potential cooled each from a melt, at 10 K/ps from 1,900 to 700 K, at no pressure. r²SCAN relaxed the cells to zero pressure, though a cube keeps a shear stress of about 1 GPa, and aged them: it put a vacancy (neutral, and +2) or a proton at each O, or a hydride beside each metal atom, relaxed, undid that and relaxed again, and kept any form that was over 0.04 eV lower with no O–O or metal–metal bond. A wider search can still find lower ones. A sputtered or ALD film isn't made so, and its structure may differ.", "known_errors": "Against PySCF's r²SCAN with all electrons in 11 small molecules, the gradients at In, Ga and Zn were on average 10 to 12% too small with the usual potentials, and 2 to 4% with semicore ones, which free the next s and p shells. With either they were about 4% too small at O, and 3% too large at H. In four cells of amorphous InGaZnO₄, semicore potentials raised In's by 10%, Ga's by 9% and Zn's by 4%. No value here is corrected for that. In five defects' cells with the usual potentials, a cutoff of 600 eV or four k-points moved an element's in r²SCAN by under 1% on average. No larger cell was tried, and no second code has repeated a film.", "lab_check": "Against seven measured couplings of Zn, Ga and O in crystalline oxides and hydroxides, r²SCAN's median miss was 20%, which misses our bar of 15%, LAK's 20% and HSE06's 18%. r²SCAN's were 20 to 26% too small at three Ga, 43% at the one Zn, and up to 17% too large at three O. With semicore potentials, which we tried afterwards, its median miss was 18%. We found none at In or H, or in a film.", "series": "Quadrupole couplings: oxygen vacancies in amorphous InGaZnO₄", "cell": {"name": "cell 1, site 81", "atoms_with_no_defect": "In24 Ga24 Zn24 O96", "side_Å": 12.93, "film's_density_g/cm³": 5.84}, "charge": "+2", "metals_about_the_vacant_site_in_the_perfect_film": "InGa2", "atoms_within_4_Å_of_the_defect_or_described_below,_by_their_numbers_in_this_cell,_xyz_in_Å": "the vacant site: 0.00 0.00 0.00; O 135: 0.48 0.61 -1.25; Ga 44: -0.70 1.76 -0.45; O 102: -1.42 1.21 1.18; Ga 43: -1.41 -0.65 1.57; In 0: 2.28 -0.29 -0.21; O 100: -1.38 -2.23 0.59; O 155: 1.47 -2.24 0.26; Zn 61: -0.08 -2.65 -0.86; Zn 67: -0.36 0.06 -2.88; O 85: -0.18 -1.14 2.90; O 154: 2.45 0.32 1.95; O 116: -0.83 -1.85 -2.46; O 99: 0.32 3.28 -0.28; O 80: -3.30 -0.56 -0.75; O 147: -2.23 2.24 -1.38; O 157: 3.04 1.74 -0.30; Zn 51: 1.16 0.17 3.41; Zn 70: 0.91 -2.74 2.38; O 74: -3.19 -0.74 1.99; O 129: 3.11 -0.60 -2.30", "nuclei": [{"nucleus": "¹⁷O of atom 135", "is": "the most changed O within 4 Å", "neighbours_(and_how_many_O_each_metal_has)": "Ga at 1.82 Å (4 O), Zn at 1.91 Å (4 O), In at 2.27 Å (6 O)", "from_the_defect_Å": 1.47, "in_the_perfect_film": "Zn at 1.84 Å (4 O), Ga at 1.91 Å (5 O), In at 2.15 Å (6 O)", "moved_from_there_Å": 1.39, "in_the_perfect_film_in_r²SCAN": {"C_Q_MHz": 4.85, "η": 0.65}, "C_Q_MHz": {"r²SCAN": 4.38, "LAK": 4.15, "HSE06": 4.56}, "η": {"r²SCAN": 0.45, "LAK": 0.44, "HSE06": 0.46}}, {"nucleus": "⁷¹Ga of atom 44", "is": "the most changed metal within 4 Å", "neighbours": "O at 1.82, 1.84, 1.86 and 1.87 Å; nearest metal Zn at 2.98 Å", "from_the_defect_Å": 1.94, "in_the_perfect_film": "O at 1.85, 1.89, 1.90, 1.91 and 2.19 Å; nearest metal Zn at 2.93 Å", "moved_from_there_Å": 0.24, "in_the_perfect_film_in_r²SCAN": {"C_Q_MHz": -8.8, "η": 0.54}, "C_Q_MHz": {"r²SCAN": 10.5, "LAK": 10.4, "HSE06": 10.8}, "η": {"r²SCAN": 0.94, "LAK": 0.96, "HSE06": 0.95}}], "other_atoms_within_4_Å": {"columns": "the atom (and its neighbours), its distance from the defect in Å, C_Q in MHz in the perfect film in r²SCAN, the same here in r²SCAN, LAK and HSE06, and η here in r²SCAN", "rows": ["O 102 (InGa2, was In2Ga2) 2.21 3.49 5.31 5.00 5.52 0.35", "Ga 43 (4 O, was 5 O) 2.21 -21.0 20.5 20.5 21.1 0.35", "In 0 (6 O) 2.31 -135 -187 -185 -198 0.83", "O 100 (Ga2Zn, was Ga2Zn2) 2.68 -3.17 5.30 5.12 5.41 0.56", "O 155 (In2Zn2) 2.69 -1.79 -2.98 -2.87 -3.13 0.34", "Zn 61 (5 O) 2.78 -17.1 -17.0 -17.3 -17.5 0.55", "Zn 67 (4 O) 2.90 -27.5 -18.7 -18.8 -19.6 0.84", "O 85 (InGaZn2) 3.12 -1.69 -2.51 -2.44 -2.60 0.40", "O 154 (In2GaZn) 3.15 -1.67 -1.20 -1.20 -1.27 0.26", "O 116 (In2Zn2) 3.19 1.78 2.38 2.23 2.50 0.34", "O 99 (In2Ga) 3.31 4.11 5.19 4.82 5.48 0.62", "O 80 (InGa2) 3.43 5.17 5.37 5.10 5.58 0.21", "O 147 (Ga2Zn) 3.45 5.11 4.40 4.13 4.54 0.34", "O 157 (In3Zn) 3.52 -1.92 -2.60 -2.56 -2.68 0.91", "Zn 51 (4 O) 3.61 23.1 23.4 23.9 23.9 0.61", "Zn 70 (5 O, was 4 O) 3.74 26.4 7.8 8.1 8.2 0.78", "O 74 (Ga3) 3.83 5.37 4.93 4.62 5.14 0.12", "O 129 (In2GaZn) 3.91 4.51 4.92 4.64 5.14 0.28"]}, "run_times": ["r²SCAN ground state, with core levels and field gradients, in VASP, 2 runs (167 to 168 atoms): 577 to 914 s each on 16 vCPUs (AMD EPYC).", "LAK ground state, with core levels and field gradients, in VASP (167 atoms): 700 s on 16 vCPUs (AMD EPYC).", "HSE06 ground state, with core levels and field gradients, in VASP (167 atoms): 2,681 s on 16 vCPUs (AMD EPYC)."]}